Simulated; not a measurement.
{"formula": "KCaSiO3(OH)", "space_group": "P2_1", "property": "electric field gradients and quadrupole couplings", "method": {"name": "r²SCAN", "program": "dft", "known_error": "In our tests on 74 crystals, 83 quadrupole couplings of various elements lay typically 10% from the measured ones, and within 25% four times in five, though small ones can be far off."}, "notes": ["The gradients are for atoms at rest. Vzz is the tensor's principal value of largest size. A coupling is the size of eQVzz/h, for the isotope's tabulated quadrupole moment Q (Stone, IAEA, INDC(NDS)-0833, 2021). A site's number counts its element's sites in the structure's order.", "Our tests had no ²H. Where water or a CH₃, NH₃ or NH₄ group turns, a measured coupling is an average, and can be far smaller.", "The remaining notes are on the crystal's structure and ground state.", "The gap in r²SCAN is typically 20 to 30% too narrow, by our tests."], "caution": "Some of these results are doubtful; see the notes after them.", "structure": {"cell": {"a": 5.549, "b": 7.447, "c": 5.605, "beta": 118.93}, "sites": [["K", "2a", 0.1448, 0, 0.2814], ["Ca", "2a", 0.4942, 0.2476, 0.0063], ["H", "2a", 0.4604, 0.7309, 0.4612], ["Si", "2a", 0.1803, 0.489, 0.372], ["O", "2a", 0.1527, 0.9984, 0.7871], ["O", "2a", 0.3101, 0.6715, 0.2904], ["O", "2a", 0.3045, 0.3235, 0.2762], ["O", "2a", 0.3137, 0.4937, 0.7021]], "relaxed_in": "r²SCAN", "starting_structure": "a calculated one from the Materials Project"}, "values": {"sites": {"K": {"Vzz_1e21_V_per_m2": 2.95, "asymmetry": 0.39, "Vzz_axis": "at 53° to the line to its nearest atom, an H", "isotope": "39K", "quadrupole_coupling_size_MHz": 4.3, "highest_NQR_line_MHz": 2.2}, "Ca": {"Vzz_1e21_V_per_m2": 3.34, "asymmetry": 0.61, "isotope": "43Ca", "quadrupole_coupling_size_MHz": 3.29, "highest_NQR_line_MHz": 0.679}, "H": {"Vzz_1e21_V_per_m2": 2.12, "asymmetry": 0.1, "isotope": "2H", "quadrupole_coupling_size_MHz": 0.146, "highest_NQR_line_MHz": 0.113}, "Si": {"Vzz_1e21_V_per_m2": 3.64, "asymmetry": 0.35}, "O1": {"Vzz_1e21_V_per_m2": 4.22, "asymmetry": 0.61, "isotope": "17O", "quadrupole_coupling_size_MHz": 2.61, "highest_NQR_line_MHz": 0.738}, "O2": {"Vzz_1e21_V_per_m2": 9.43, "asymmetry": 0.82, "isotope": "17O", "quadrupole_coupling_size_MHz": 5.84, "highest_NQR_line_MHz": 1.59}, "O3": {"Vzz_1e21_V_per_m2": 4.21, "asymmetry": 0.9, "isotope": "17O", "quadrupole_coupling_size_MHz": 2.6, "highest_NQR_line_MHz": 0.7}, "O4": {"Vzz_1e21_V_per_m2": 4.26, "asymmetry": 0.57, "isotope": "17O", "quadrupole_coupling_size_MHz": 2.63, "highest_NQR_line_MHz": 0.748}}}, "ground_state": {"method": "r²SCAN", "program": "dft", "energy_above_hull_meV_per_atom": 17, "magnetic_order": "none"}, "notes_on_the_results": {"notes": ["Where the asymmetry is near 1, Vzz's sign and axis say little."]}, "run_times": {"this_property": ["r²SCAN single point with electric field gradients (16 atoms, 192 k-points): 9 s on 16 vCPUs (Intel Xeon)."]}}